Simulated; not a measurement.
{"formula": "BAs", "space_group": "F-43m", "property": "the gap and the moments in a hybrid functional", "method": {"name": "a hybrid functional, starting from the crystal as relaxed in r²SCAN", "program": "dft", "settings": {"hybrid": "PBE0"}, "run_in": "PBE0", "as_run": ["The DFT code calculated the crystal as relaxed in r²SCAN, with no atom moved, in PBE0, which has 25% exact exchange at every range, with the rest of exchange and correlation from PBE."], "in_general": "Bands and any moments are made self-consistent in the hybrid from the ground state's magnetic order, with atoms held and without spin–orbit coupling. The less a crystal screens, the more exact exchange it needs. In our tests against 125 nonmagnetic solids' measured gaps, HSE06 was mostly nearer where PBE0 gave under 5 eV, which averaged 0.5 too wide. PBE0 was nearer above. Beyond 6.5 eV both fell short. The DFT code gives the levels and the moments, and our own scripts find the band edges among them."}, "notes": ["The DFT code calculated the crystal as relaxed in r²SCAN, with no atom moved, in PBE0, which has 25% exact exchange at every range, with the rest of exchange and correlation from PBE."], "values": {"band_gap_by_PBE0_in_eV": 2.5}, "structure": {"cell": {"a": 4.784}, "sites": [["B", "4a", 0, 0, 0], ["As", "4c", 0.25, 0.25, 0.25]], "relaxed_in": "r²SCAN", "starting_structure": "a measured one from the Crystallography Open Database"}, "notes_on_the_results": {"notes": ["Band gap (PBE0): 2.50 eV, indirect, from Γ to a point near k = (0.78, 0, 0). The least direct gap is 4.77 eV, at Γ. r²SCAN's own gap is 1.38 eV, and its least direct gap is 3.44 eV. Here k is in the reciprocal axes of the conventional cell."]}, "run_times": {"this_calculation": ["PBE0 single point with band energies (2 atoms, 8×8×8 k-mesh, bands at 2 k-points): 34 s on 16 vCPUs (Intel Xeon)."]}}